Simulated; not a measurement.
{"formula": "MnGe6Se8", "space_group": "R-3", "property": "magnetocrystalline anisotropy and orbital moments", "method": {"name": "r²SCAN with spin–orbit coupling, in the projected form, by second variation", "program": "dft", "known_error": "On insulators with first-row d³ or high-spin d⁵ ions in our tests, it missed the measured anisotropy by up to 0.35 meV per magnetic atom. On eight of those in the DFT code, second variation missed by up to 0.13 meV, which was half of that crystal's measured value, and gave the wrong sign for one with a tiny anisotropy. r²SCAN has no unique form for spins that can tilt. On 60 random magnets with small cells, in the DFT code but with older PAW data and coarser k-meshes, the spin–orbit part in its multicollinear form, which we trust less, differed from the projected form's by a median of 21%, and had the other sign for 6. In the projected form, second variation came within 10% of self-consistent runs for 56 of the 58 of those that had both."}, "notes": ["The anisotropy is for 0 K, and includes the dipolar energy. We haven't tested the orbital moments against measurements.", "An element's sites are numbered as they come in the structure.", "The remaining notes are on the crystal's structure and ground state.", "r²SCAN+rVV10 can choose the wrong magnetic order, or give one to a crystal that really has none."], "caution": "Some of these results are doubtful; see the notes after them.", "values": {"anisotropy_constant_MJ_per_m3": 0.052, "anisotropy_energy_meV_per_magnetic_atom": 0.12, "easy_axis": "c", "direction_is_clear_of_the_known_error": false, "spin_magnetisation_T": 0.09, "orbital_moments_μB": {"spins along c": {"Mn": 0.028, "Se2": 0.005}, "spins along a": {"Mn": 0.029, "Se2": 0.007}}}, "structure": {"cell": {"a": 9.077, "c": 15.545}, "sites": [["Mn", "3a", 0, 0, 0], ["Ge", "18f", 0.0018, 0.2446, 0.366], ["Se", "6c", 0, 0, 0.2862], ["Se", "18f", 0.03, 0.7823, 0.0904]], "relaxed_in": "r²SCAN+rVV10", "starting_structure": "a calculated one from the Alexandria database"}, "ground_state": {"method": "r²SCAN+rVV10", "program": "dft", "energy_above_hull_meV_per_atom": 110, "magnetic_order": "ferromagnetic"}, "notes_on_the_results": {"notes": ["Spin–orbit coupling is added to the collinear state by second variation. In r²SCAN the spin moments within atomic spheres are Mn 3.45, Se2 −0.08 μB. Without spin–orbit coupling, and on a rough k-mesh, the gap is about 0.2 eV.", "The easy axis comes out as c. Spins at right angles to it, along a, cost 0.121 meV per magnetic atom more, so K = 0.052 MJ/m³. In our tests on insulators semilocal functionals have missed by as much as this K, so which direction is easiest is in some doubt.", "In meV per magnetic atom, the energy along a less that along c is made of +0.119 from spin–orbit coupling in second variation and +0.002 from the dipolar fields between the atoms (without a sample's shape). Half the change in each element's spin–orbit energy is Mn +0.075, Ge −0.021, Se +0.060. That splits what two elements cause together equally between them, and would add up to the first part if second order were exact.", "Orbital moments are means over a site's atoms, projected on orthogonalised (Löwdin) atomic orbitals, in second variation, and positive where parallel to the atom's spin.", "The anisotropy field 2|K|/M would be 1.39 T and the hardness 2.71, but no field, magnetic hardness or energy product is given as a value where μ₀M is under 0.2 T.", "The dipolar part is summed over the spin density of the run without spin–orbit coupling. It leaves out each atom's field on itself, taking an atom to be all the points that lie nearest to it. With touching spheres as the atoms, it would be +0.003 meV per magnetic atom, in place of +0.002.", "In its projected form, r²SCAN sees the spin density only along the direction that is being tested, so a tilt of the spins away from that direction has no exchange field.", "The finest k-mesh has 400 points, with a smearing of 0.05 eV. The directions are compared by their free energies at that smearing. The PAW data and the cutoff, of 528 eV, are the defaults of the DFT code.", "The remaining notes are on the crystal's structure and ground state.", "Calculated moments can open a gap as narrow as this crystal's in one that is really a metal, as r²SCAN's do in TaSe₂, though a real gap may also be wider."]}, "run_times": {"this_property": ["r²SCAN single point (15 atoms, 50 k-points, spin-polarised): 51 s on 4 vCPUs (Intel Xeon).", "NumPy and SciPy, dipolar sum over the spin density: 31 s on 4 vCPUs (Intel Xeon).", "r²SCAN single point with force-theorem magnetic anisotropy, continued from the converged state, 2 runs (15 atoms, 50 k-points, spin-polarised): 2.0 min and 7.2 min (400-point k-mesh for the non-self-consistent bands) on 4 vCPUs (Intel Xeon).", "Together these used 42 vCPU-minutes."]}}